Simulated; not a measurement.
{"formula": "RbNiRhBr6", "space_group": "P312", "property": "effective masses", "method": {"name": "r²SCAN+U+rVV10 without spin–orbit coupling or phonons, as the bare bands' conductivity masses, averaged over each edge's carriers at 300 K", "program": "The DFT code and BoltzTraP2 26.3.1"}, "notes": ["A carrier's mass is the harmonic mean over directions.", "The distance to the next band is the least at one k-point, among the states within 0.1 eV of the edge.", "A density-of-states mass is that of one band with both spins which would hold as many carriers.", "The moments are held in their order, which a real crystal may have lost at 300 K. Another order, even of nearly the same energy, can halve or double a heavy mass.", "These masses can depend strongly on the U, and with the same U two codes differed by a quarter in one of our tests. Real carriers in such a crystal may hop as small polarons, which are left out.", "Coordinates of k are in the reciprocal axes of the conventional cell.", "The remaining notes are on the crystal's structure and ground state.", "In our tests on five chlorides and bromides, the gap in r²SCAN with a U was up to 1.5 eV too narrow.", "r²SCAN+U+rVV10 can choose the wrong magnetic order, or give one to a crystal that really has none."], "caution": "Some of these results are doubtful; see the notes after them.", "structure": {"cell": {"a": 6.478, "c": 7.705}, "sites": [["Rb", "1a", 0, 0, 0], ["Ni", "1d", "1/3", "2/3", 0.5], ["Rh", "1f", "2/3", "1/3", 0.5], ["Br", "6l", 0.3642, 0.0068, 0.3152]], "relaxed_in": "r²SCAN+U+rVV10 (U = 2.4 eV on Ni)", "starting_structure": "a calculated one from the Alexandria database"}, "values": {"electron_mass_mₑ": 6.6, "electron_masses_by_direction_mₑ": {"in the ab plane": 6.9, "along c": 6.1}, "electron_density_of_states_mass_mₑ": 9.9, "effective_density_of_conduction_states_at_300_K_per_cm3": 7.8e+20, "conduction_bottom_at": "near k = (0.21, 0.21, 0.39)", "distance_to_the_next_conduction_band_of_its_spin_eV": 0.0, "distance_to_the_conduction_bottom_of_the_other_spin_eV": 0.02, "hole_mass_mₑ": 12, "hole_masses_by_direction_mₑ": {"in the ab plane": 16, "along c": 7.8}, "hole_density_of_states_mass_mₑ": 12, "effective_density_of_valence_states_at_300_K_per_cm3": 1.1e+21, "valence_top_at": "near k = (0.33, 0.33, 0.03)", "distance_to_the_next_valence_band_of_its_spin_eV": 0.0, "distance_to_the_valence_top_of_the_other_spin_eV": 0.01}, "ground_state": {"method": "r²SCAN+U+rVV10", "program": "dft", "energy_above_hull_meV_per_atom": 52, "magnetic_order": "ferromagnetic", "kind_of_order_is_decided_in_this_method": false}, "notes_on_the_results": {"notes": ["The remaining notes are on the crystal's structure and ground state.", "The magnetic order is undecided, since the lowest states are too close to rank with confidence."], "on_the_method": {"known_error": "We have no test on magnets or on bands as narrow as its electrons' and holes', whose masses depend strongly on the functional and the U, and whose real carriers often hop as small polarons."}}, "run_times": {"this_property": ["r²SCAN+U+rVV10 single point with band energies, 6 runs (9 atoms, 192 k-points, spin-polarised): from 16 s (bands at 1 k-point) to 1.9 min (bands at 320 k-points) on 16 vCPUs, summing to 4.6 min.", "BoltzTraP2, band interpolation and Boltzmann transport (9 atoms, 11 bands, 265 irreducible k-points): 6 s on 4 vCPUs (Intel Xeon).", "Together these used 74 vCPU-minutes."]}}